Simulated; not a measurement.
{"formula": "CuAuZn2", "space_group": "Fm-3m", "property": "plasma frequency and Fermi velocity", "method": {"name": "r²SCAN", "program": "The DFT code and BoltzTraP2 26.3.1", "known_error": "In our tests on 28 metals, its plasma frequencies missed the measured ones by 13% in the median and were mostly too high, most of all in the magnets Fe and FeSn, at 1.7 and 2.6 times the measured."}, "notes": ["BoltzTraP2 interpolated the bands from 120 irreducible k-points. The sums over the Fermi surface are at 300 K, without spin–orbit coupling. The plasma frequency is Drude's, unscreened. All electrons are taken to have one mean free path λ, which isn't calculated. Correlations that make electrons heavier are left out.", "The remaining notes are on the crystal's structure and ground state.", "A real form can lie above another if it is made at high pressure or temperature. DFT can also misrank two forms, as r²SCAN puts rutile above anatase, and hcp Co above bcc."], "structure": {"cell": {"a": 6.094}, "sites": [["Cu", "4a", 0, 0, 0], ["Au", "4b", 0.5, 0.5, 0.5], ["Zn", "8c", 0.25, 0.25, 0.25]], "relaxed_in": "r²SCAN", "starting_structure": "a measured one from the Crystallography Open Database"}, "values": {"plasma_frequency_eV": 9.37, "rms_fermi_velocity_1e5_m_per_s": 14.3, "resistivity_times_mean_free_path_1e-16_ohm_m2": 8.05}, "ground_state": {"method": "r²SCAN", "program": "dft", "energy_above_hull_meV_per_atom": 15, "magnetic_order": "none"}, "notes_on_the_results": {"notes": ["The remaining notes are on the crystal's structure and ground state.", "The crystal lies 15 meV per atom above another structure of this formula, one from Alexandria in space group I-4m2."]}, "run_times": {"this_property": ["r²SCAN single point with band energies, 3 runs (4 atoms, 9×9×9 k-mesh): from 5 s (bands at 56 k-points) to 11 s (bands at 320 k-points) on 4 vCPUs (AMD EPYC), summing to 22 s.", "BoltzTraP2, band interpolation and Boltzmann transport, 2 runs (4 atoms, 3 bands): 8 s (56 irreducible k-points) and 10 s (120 irreducible k-points) on 4 vCPUs (AMD EPYC).", "Together these used 2.7 vCPU-minutes."]}}